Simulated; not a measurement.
{"formula": "Al2Te3", "space_group": "P2_1/c", "property": "Bader charges", "method": {"name": "r²SCAN+rVV10, with Bader's analysis of the density", "program": "our DFT code", "known_error": "In our tests on over 100 crystals, our DFT code's and VASP's mean charges of an element differed by 0.01 e in the median, and by about 0.3 e at most, in perchlorates, where our DFT code's match a calculation with all the electrons."}, "notes": ["Sites are numbered by element in the order of the structure's list, and are given only where an element's atoms differ by 0.05 e or more.", "A Bader charge is not an oxidation state: in a salt it's usually smaller, and in an alloy it also counts how the atoms share the space.", "Our own script averages the atoms' charges, and gives any maximum of the density on a bond between two like atoms of a non-metal or metalloid to those atoms.", "The values leave out spin–orbit coupling.", "The remaining notes are on the crystal's structure and ground state.", "The gap in r²SCAN+rVV10 is typically 20 to 30% too narrow, by our tests.", "With spin–orbit coupling a gap in r²SCAN+rVV10 is usually too narrow, so it needn't be nearer the real one than the gap without."], "caution": "The crystal's structure or ground state is in some doubt; see the notes after the results.", "values": {"mean_charges_e": {"Al": 1.98, "Te": -1.32}, "charges_of_unlike_sites_e": {"Te1": -1.34, "Te2": -1.27, "Te3": -1.35, "Te4": -1.34, "Te5": -1.27, "Te6": -1.35}, "mean_basin_volumes_Å3": {"Al": 8.4, "Te": 49.8}}, "structure": {"cell": {"a": 7.205, "b": 12.895, "c": 14.312, "beta": 89.93}, "sites": [["Al", "4e", 0.0695, 0.0698, 0.316], ["Al", "4e", 0.0811, 0.7487, 0.8108], ["Al", "4e", 0.4206, 0.0907, 0.6959], ["Al", "4e", 0.4299, 0.0926, 0.1762], ["Te", "4e", 0.0737, 0.076, 0.129], ["Te", "4e", 0.0805, 0.7415, 0.1329], ["Te", "4e", 0.0942, 0.0926, 0.6061], ["Te", "4e", 0.4101, 0.7419, 0.8973], ["Te", "4e", 0.4162, 0.0784, 0.874], ["Te", "4e", 0.4257, 0.0854, 0.363]], "relaxed_in": "r²SCAN+rVV10", "starting_structure": "a calculated one from the Materials Project"}, "ground_state": {"method": "r²SCAN+rVV10", "program": "our DFT code", "energy_above_hull_meV_per_atom": 0, "magnetic_order": "none"}, "notes_on_the_results": {"notes": ["The remaining notes are on the crystal's structure and ground state.", "The ground state's band edges weren't searched for again with spin–orbit coupling, so its gap with that may be too wide."]}, "run_times": {"this_property": ["Our DFT code, r²SCAN+rVV10 single point with Bader charges (40 atoms, 45 k-points): 59 s on 16 vCPUs (AMD EPYC)."]}}